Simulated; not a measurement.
{"material": "amorphous La₇₂Al₂₈ oxide", "nominal_atomic_percent": {"Al": 11.2, "La": 28.8, "O": 60.0}, "how_its_cells_were_made": "The learned potential PET-MAD-S 1.6 cooled 6 melts of about 100 atoms (starting temperature 3600 to 4100 K) at 79 to 91 K/ps, with its pressure corrected to DFT's, to 45% of their starting temperature, and then to 300 K in a few ps. VASP, in r²SCAN+rVV10 without spin, then relaxed each glass's atoms and volume at 0 K. Springs kept the hot anions from pairing. So fast a quench leaves more disorder than a real glass has, and the composition may really crystallise or unmix.", "cell": "Number 3 of 6. One cell's values scatter about the glass's.", "atoms_in_the_cell": {"Al": 11, "La": 29, "O": 60}, "structure": {"method": "A learned potential's quench, last relaxed in r²SCAN+rVV10 by our DFT code.", "cubic_cell_side_angstrom": 11.574, "positions_angstrom": {"Al": [[2.85, 1.95, 0.16], [4.18, 7.08, 1.96], [0.04, 5.69, 8.53], [7.85, 11.47, 1.05], [3.87, 10.05, 4.63], [4.75, 6.28, 5.1], [2.51, 6.09, 7.09], [0.32, 0.77, 8.4], [9.57, 8.97, 11.5], [9.01, 3.88, 8.51], [8.57, 2.73, 11.43]], "La": [[10.19, 10.05, 7.12], [5.47, 0.51, 2.91], [9.63, 2.98, 2.79], [6.97, 9.19, 5.64], [4.55, 8.42, 8.24], [4.06, 10.36, 11.32], [9.72, 10.68, 3.55], [5.68, 2.16, 10.55], [6.11, 4.46, 2.7], [6.73, 8.46, 2.05], [10.09, 6.39, 1.79], [8.19, 0.08, 9.09], [1.53, 8.76, 1.87], [2.4, 3.22, 8.81], [0.92, 7.97, 5.33], [3.48, 5.87, 10.79], [1.69, 4.94, 3.15], [8.42, 7.69, 8.67], [4.49, 0.45, 7.56], [5.8, 4.97, 7.84], [8.46, 5.52, 5.19], [0.01, 3.7, 11.2], [7.76, 1.66, 5.76], [1.31, 0.93, 3.42], [11.28, 3.09, 6.09], [3.86, 2.98, 5.2], [11.48, 0.03, 0.08], [7.21, 5.6, 11.08], [0.96, 8.55, 9.67]], "O": [[1.38, 1.71, 7.32], [5.65, 4.75, 5.29], [4.26, 2.95, 7.55], [9.7, 9.63, 9.88], [11.48, 4.45, 1.82], [4.95, 10.56, 9.25], [2.17, 7.78, 7.39], [3.6, 5.59, 8.33], [9.22, 10.37, 0.95], [3.42, 1.4, 10.06], [0.47, 1.64, 9.93], [5.52, 7.19, 6.37], [8.36, 2.76, 9.67], [1.05, 5.11, 7.15], [4.08, 8.76, 1.51], [1.43, 1.56, 1.12], [7.75, 3.33, 4.02], [5.59, 1.38, 5.17], [11.25, 9.82, 5.22], [10.2, 0.8, 7.79], [10.01, 1.98, 0.6], [10.58, 1.5, 4.29], [10.43, 4.64, 4.51], [5.37, 4.32, 10.11], [7.55, 9.69, 7.93], [5.46, 9.92, 3.81], [2.57, 3.64, 11.28], [11.11, 8.23, 0.4], [0.23, 10.78, 2.33], [6.59, 1.23, 8.01], [10.9, 7.27, 8.31], [8.38, 7.69, 0.17], [8.81, 3.57, 6.78], [1.73, 10.17, 11.47], [8.05, 5.95, 2.8], [3.34, 0.13, 4.11], [9.32, 4.52, 0.08], [0.59, 10.6, 8.5], [5.39, 6.28, 0.93], [1.09, 5.73, 9.95], [8.04, 5.32, 8.72], [7.95, 0.65, 2.64], [3.04, 5.88, 5.4], [8.25, 8.87, 3.6], [7.05, 3.31, 0.71], [4.41, 10.03, 6.32], [2.56, 8.98, 4.15], [8.62, 7.57, 6.36], [7.72, 0.95, 11.25], [6.34, 10.57, 1.05], [3.21, 8.18, 10.19], [2.63, 6.43, 1.53], [1.54, 3.02, 4.57], [4.31, 1.26, 0.92], [5.03, 6.81, 3.47], [0.35, 7.11, 3.22], [8.56, 11.02, 5.64], [10.72, 4.19, 8.74], [6.11, 7.03, 9.33], [3.93, 3.77, 3.07]]}}, "density": {"method": "The volume that VASP's r²SCAN+rVV10 gave after the learned potential's quench.", "known_error": "It was 4% from the measured density (root mean square) in 45 oxide glasses and dense films.", "g_per_cm3": 5.66}, "thermal_conductivity": {"method": "Calculated by the harmonic theory of Allen and Feldman, in r²SCAN+rVV10 without spin, by our plane-wave PAW DFT code. That relaxed the cell's atoms again at its volume, to 0.003 eV/Å, and found its force constants by perturbation theory, at 500 eV and Γ. They were interpolated to 4×4×4 wavevectors, with the long-ranged forces of the Born charges. A mode's diffusivity sums its couplings to the others by the heat flux, and we gave that sum's delta function a Gaussian's standard deviation of 0.92 meV, which is four spacings of the lower half of the modes. The modes have Bose–Einstein statistics, and the structure is frozen at every temperature. Anharmonicity, the long free paths of sound waves, any electrons' heat and a film's interfaces are left out.", "known_error": "It usually reads low, and it failed its check on films. For about 55 bulk oxide glasses at room temperature, it gave a median 0.8 of the measured value, and 0.65 to 1.1 for eight in ten. About a quarter of those were measured as diffusivities, which we multiplied by our own heat capacities. For 19 oxide and nitride films the median was 0.8 too, but that range was 0.5 to 1.6, and it predicted the changes between one laboratory's films no better than assuming none. In–Zn and In–Ga–Zn oxides read 0.45 to 0.75, and no oxide of Hf or Zr could be checked. Other temperatures are nearly unchecked, and the cold values can be much lower still, as Si₃N₄'s was at 100 K.", "at_300_k_w_per_m_k": 0.737, "along_x_y_and_z_at_300_k_w_per_m_k": [0.764, 0.709, 0.736], "by_temperature_w_per_m_k": {"100 K": 0.411, "150 K": 0.546, "200 K": 0.636, "250 K": 0.696, "300 K": 0.737, "400 K": 0.785, "500 K": 0.811, "600 K": 0.826}}, "dielectric_response": {"method": "Perturbation theory in r²SCAN+rVV10 by our DFT code, on a shifted 2×2×2 mesh, with the ions' part from the harmonic modes at Γ. One soft mode can dominate that part in a cell.", "known_error": "These weren't themselves checked against measurements. In 356 oxide cells both constants were a median 2% above those of a method in VASP, whose static constant erred by about 25% against measured oxides. That one was 1.6 to 1.8 times too high for five of nine films with much La or Zr, and only 0.4 to 0.6 of the four highest measured constants, those of Nb₂O₅, SrTa₂O₆, LaLuO₃ and a bismuth borate.", "electronic_dielectric_constant": 3.94, "static_dielectric_constant": 23.3, "mean_born_charges_e": {"Al": 2.64, "La": 4.02, "O": -2.43}}, "run_times": ["r²SCAN+rVV10 relaxation, perturbation theory with a field and Allen–Feldman sums in our DFT code (100 atoms): 671 s on 16 vCPUs (AMD EPYC)."]}